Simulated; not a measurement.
{"reaction": "IrCp(CO)2 → Ir(CO)2 + Cp", "what": "Loss of Cp from dicarbonyl(cyclopentadienyl)iridium as a radical, in the gas", "ligands": {"Cp": "cyclopentadienyl", "CO": "carbonyl"}, "about": "Each species is calculated as one uncharged molecule in vacuum, in its lowest form found, whatever its form in a real solid, liquid or vapour. Molecules are chosen to fill series, and some have never been made.", "series": ["Loss of Cp from MCp(CO)2 as a radical, in the gas", "Loss of X from Ir(CO)2X as a radical, in the gas"], "method": {"program": "The DFT code, in Gaussian basis sets, with all electrons and scalar relativity (X2C).", "structures": "Shapes, conformers and spins were searched with the learned potential OrbMol-v2. The lowest few of each spin were then relaxed in PBE0-D3(BJ), which also gave the harmonic vibrations. That used x2c-TZVPPall on C and H, and the energies' basis on other atoms.", "energies": "Single points on those structures, each with a search for lower electronic states, in x2c-TZVPPall (quadruple zeta from K on) with added diffuse functions, and with no counterpoise correction. Open shells are unrestricted, and so is a singlet where that lowers it. Each species has the spin that is lowest in ωB97M-V, which is the main method. ωB97M(2) is a double hybrid. Its second-order term can fail badly for a partly filled d shell, above all in the first row.", "CCSD(T)": "On restricted Hartree–Fock orbitals, in x2c-TZVPPall, plus MP2's change on going to x2c-QZVPPall with added diffuse functions. Hf to Hg instead have cc-pwCVTZ-PP and cc-pwCVQZ-PP, with core potentials. The valence is correlated, with any shells just under it, and the rest is frozen. It isn't extrapolated to a complete basis.", "thermal_terms": "An ideal gas at 1 bar, of rigid rotors with PBE0-D3(BJ)'s unscaled harmonic vibrations. The entropy of modes under about 100 cm⁻¹ is damped by Grimme's formula. Only one conformer counts, so entropies and free energies of floppy molecules are rough. All the methods share these terms, and the spin–orbit shift.", "charges_and_bond_orders": "Intrinsic charges and spin populations come from the DFT code's own form of intrinsic atomic orbitals, and bond orders are Wiberg–Mayer indices in similar orbitals.", "spin_orbit_coupling": "Its shift is that of self-consistent two-component PBE0, in a triple-zeta basis with spin–orbit core potentials on heavy atoms. A light degenerate radical has its first-order lowering instead, and a free F, Cl or Br atom has its hydride's shift plus that lowering (an atom's from the DFT code's built-in PBE atom)."}, "check_against_measurements": "This reaction counts as unchecked, as the check had too few cases like it. On 30 measured transition metals' bond enthalpies (nearly all to F, Cl or methyl, and none of them to Zr or Hf), ωB97M-V is off by a mean of 18 kJ/mol (4.8%), and passes the marks that were set beforehand.", "check_of_the_search": "Of 139 random reactions that were searched again, with 2.5 times the effort and other random starts, 0 of 263 species and 2 of 32 saddles came out over 4 kJ/mol lower. The largest fall in a barrier was 41 kJ/mol (13%). The reaction enthalpies moved by a mean of 0.1 kJ/mol (0.04%). That leaves out 1 whose repeat hadn't ended.", "doubts": ["Some of these results are doubtful; see the notes after them."], "products_less_reactants": {"enthalpy_at_298_K_kJ_per_mol": {"ωB97M-V": 385.5, "PBE0-D3(BJ)": 394.8, "r²SCAN-D4": 387.4, "ωB97M(2)": 431.4, "CCSD(T)": 401.2}, "agreement": "The 5 values agree on its sign. They span 46 kJ/mol, or 12% of ωB97M-V's.", "its_parts_kJ_per_mol": {"ωB97M-V electronic energy": 429.2, "spin–orbit shift": -29.5, "PBE0-D3(BJ) zero-point energy": -20.1, "heating to 298 K": 5.9}, "PBE0-D3(BJ)_entropy_at_298_K_J_per_mol_K": 187, "ωB97M-V_Gibbs_energy_at_1_bar_kJ_per_mol": {"298 K": 330, "500 K": 292, "700 K": 255}, "D3(BJ)_dispersion's_part_of_PBE0's_value_kJ_per_mol": 15.8}, "the_broken_bond_in_PBE0-D3(BJ)": {"ligand": "Cp", "binds": "by 5 of its 5 possible donor atoms", "distances_Å": {"Ir–C": [2.244, 2.246, 2.28, 2.285, 2.286]}, "sum_of_those_bonds'_orders": 1.05, "ligand's_intrinsic_charge_e": -0.37, "ligand's_Bader_charge_e": -0.17, "electronic_energy_to_part_the_unrelaxed_fragments_kJ_per_mol": 513, "their_relaxation_afterwards_kJ_per_mol": {"the rest": -61, "the ligand": -13}}, "ceilings_on_the_rate": {"method": "A rough ceiling, as no path was searched: the equilibrium constant, times the rate at which the two products would rejoin if every collision of hard spheres 5 Å across did so, and at most kT/h. A barrier to rejoining, a change of spin or the need to line up makes the real rate lower, perhaps by powers of ten. It's the forward rate alone, in the high-pressure limit, so a small molecule at a reactor's pressure can be far slower, and a surface far faster. The rates aren't checked against measurements, and an error of 10 kJ/mol changes one 8-fold at 300 °C. The methods share their entropies, whose error can be tenfold too, and isn't in the spread.", "200 °C": {"log10_of_the_rate_per_s": {"PBE0-D3(BJ)": -24.1, "r²SCAN-D4": -23.3, "ωB97M(2)": -28.2, "CCSD(T)": -24.8}, "spread_across_methods_in_powers_of_ten": 5.1, "in_ωB97M-V": {"set_by": "the products' parting", "ΔH_kJ_per_mol": 386, "log10_of_the_prefactor_of_exp(−ΔH/RT)_per_s": 19.6}}, "300 °C": {"log10_of_the_rate_per_s": {"PBE0-D3(BJ)": -16.6, "r²SCAN-D4": -15.9, "ωB97M(2)": -19.9, "CCSD(T)": -17.1}, "spread_across_methods_in_powers_of_ten": 4.2, "in_ωB97M-V": {"set_by": "the products' parting", "ΔH_kJ_per_mol": 386, "log10_of_the_prefactor_of_exp(−ΔH/RT)_per_s": 19.5}}, "400 °C": {"log10_of_the_rate_per_s": {"PBE0-D3(BJ)": -11.3, "r²SCAN-D4": -10.7, "ωB97M(2)": -14.1, "CCSD(T)": -11.8}, "spread_across_methods_in_powers_of_ten": 3.6, "in_ωB97M-V": {"set_by": "the products' parting", "ΔH_kJ_per_mol": 386, "log10_of_the_prefactor_of_exp(−ΔH/RT)_per_s": 19.4}}}, "species": [{"species": "IrCp(CO)2", "name": "dicarbonyl(cyclopentadienyl)iridium", "formula": "C7H5IrO2", "spin": "singlet", "spins_tried": ["singlet", "triplet"], "starts_relaxed": {"by the learned potential": 30, "by DFT, until clearly higher": 2}, "in_PBE0-D3(BJ)": {"bonds_to_the_centre": [{"ligand": "Cp", "count": 1, "binds": "by 5 of its 5 possible donor atoms", "distances_Å": {"Ir–C": [2.244, 2.246, 2.28, 2.285, 2.286]}, "sum_of_those_bonds'_orders": 1.05, "ligand's_intrinsic_charge_e": -0.37}, {"ligand": "CO", "count": 2, "distances_Å": {"Ir–C": 1.841}, "bond_order": 1.13, "relaxed_force_constant_N_per_m": 442, "ligand's_intrinsic_charge_e": -0.13}], "angles_degrees": {"C–Ir–C": [88], "C–Ir–Cp": [136]}, "centre's_charge_e": {"intrinsic": 0.62, "Bader": 0.54}, "dipole_moment_D": 3.86, "highest_filled_level_eV": -6.08, "orbital_gap_eV": 5.3, "zero_point_energy_kJ_per_mol": 267.9, "entropy_at_298_K_J_per_mol_K": 407, "strongest_harmonic_infrared_bands_[cm⁻¹,km/mol]": [[579, 31], [627, 35], [828, 64], [2074, 978], [2138, 930]], "atoms_Å": "Ir 0.000 0.000 0.000; C -0.504 -1.949 1.071; C 0.795 -2.039 0.503; C 1.648 -1.087 1.152; C 0.866 -0.374 2.082; C -0.472 -0.882 2.008; H -1.358 -2.554 0.816; H 1.103 -2.739 -0.258; H 2.696 -0.936 0.950; H 1.206 0.424 2.722; H -1.304 -0.541 2.603; C 0.405 0.246 -1.779; O 0.660 0.389 -2.888; C -1.034 1.520 -0.104; O -1.682 2.464 -0.161"}}, {"species": "Ir(CO)2", "name": "dicarbonyliridium", "formula": "C2IrO2", "spin": "doublet", "⟨S²⟩_in_ωB97M-V": 0.754, "starts_relaxed": {"by the learned potential": 16, "by DFT, until clearly higher": 6}, "in_PBE0-D3(BJ)": {"bonds_to_the_centre": [{"ligand": "CO", "count": 2, "distances_Å": {"Ir–C": 1.907}, "bond_order": 0.9, "relaxed_force_constant_N_per_m": 294, "ligand's_intrinsic_charge_e": -0.01}], "angles_degrees": {"C–Ir–C": [180]}, "centre's_charge_e": {"intrinsic": 0.02, "Bader": 0.24}, "centre's_intrinsic_spin_population": 1.06, "dipole_moment_D": 0.0, "highest_filled_level_eV": -6.59, "orbital_gap_eV": 3.29, "zero_point_energy_kJ_per_mol": 42.4, "entropy_at_298_K_J_per_mol_K": 309, "strongest_harmonic_infrared_bands_[cm⁻¹,km/mol]": [[419, 161], [2113, 2260]], "atoms_Å": "Ir 0.000 0.000 0.000; C -1.595 0.411 0.961; O -2.544 0.655 1.533; C 1.595 -0.411 -0.962; O 2.544 -0.655 -1.534"}}, {"species": "Cp", "name": "cyclopentadienyl radical", "formula": "C5H5", "smiles": "[CH]1C=CC=C1", "spin": "doublet", "⟨S²⟩_in_ωB97M-V": 0.767}], "notes_on_the_results": {"doubts": ["The reaction energy by ωB97M(2) lies 37 kJ/mol outside the range of ωB97M-V, PBE0-D3(BJ) and r²SCAN-D4. Either side may be wrong, as where one determinant describes a species badly.", "Ir(CO)2 has a degenerate ground state, whose spin–orbit lowering (about 42 kJ/mol to first order) is treated only roughly, and may be missed in part or wholly. Every method shares that error."]}, "run_times": ["search over shapes, conformers and spins, with the learned potential OrbMol-v2, 3 runs (5 to 15 atoms): 20 to 74 s each on 4 vCPUs (AMD EPYC).", "PBE0-D3(BJ) relaxations and vibrations, in the DFT code (15 atoms): 437 s on 8 vCPUs (AMD EPYC).", "single points in four functionals, with PBE0's charges and bond orders, in the DFT code (15 atoms): 157 s on 8 vCPUs (AMD EPYC).", "PBE0-D3(BJ) relaxations and vibrations, in the DFT code, 2 runs (5 to 10 atoms): 28 to 2,210 s each on 4 vCPUs (AMD EPYC).", "single points in four functionals, with PBE0's charges and bond orders, in the DFT code, 2 runs (5 to 10 atoms): 54 to 365 s each on 4 vCPUs (AMD EPYC).", "PBE0 single points without and with spin–orbit coupling, in the DFT code (15 atoms): 9 s on 8 vCPUs (AMD EPYC).", "CCSD(T) in a triple-zeta basis, and MP2 in a quadruple-zeta one, in the DFT code (15 atoms): 239 s on 32 vCPUs (AMD EPYC).", "PBE0 single points without and with spin–orbit coupling, in the DFT code, 2 runs (5 to 10 atoms): 14 to 34 s each on 4 vCPUs (AMD EPYC).", "CCSD(T) in a triple-zeta basis, and MP2 in a quadruple-zeta one, in the DFT code, 2 runs (5 to 10 atoms): 66 to 175 s each on 8 vCPUs (AMD EPYC).", "PBE0-D3(BJ) single points of the two unrelaxed fragments, in the DFT code (5 atoms): 12 s on 4 vCPUs (AMD EPYC)."]}